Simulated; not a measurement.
{"formula": "BaAgSi3", "space_group": "I4mm", "property": "relaxed structure and formation energy", "method": {"name": "r²SCAN", "program": "dft", "known_error": "On alloys and other crystals with few anions or none in our tests, it missed measured formation enthalpies by 0.05 eV per atom and volumes by 1.5% on average. Its competing phases and elements may have used any of our builds. Put on one zero, their energies agreed within 0.13 meV per atom in nine of ten, but about one magnetic run in fifty ended in another state."}, "notes": ["A learned potential took the relaxation's first steps, and DFT finished it. No distortion of lower symmetry was looked for, except any that an order of spins or orbitals brings, so the crystal may be unstable against one.", "The hull is built from a list of measured and predicted phases of these elements, in the same method. Most of those were relaxed by a learned potential and then loosely by DFT, which in a few left the potential's cell as it was.", "In our tests the cohesive energies of 22 transition metals missed by 0.4 eV per atom on average, and a compound carries its elements' errors in proportion.", "The states at the Fermi level are averaged over about 0.1 eV.", "A label such as Si1 counts that element's sites, in the structure's order.", "The formation energy is relative to bcc Ba, fcc Ag and diamond Si.", "Our list of phases has no other structure of this formula, so none was compared."], "values": {"formation_energy_eV_per_atom": -0.2, "energy_above_hull_meV_per_atom": 111, "cohesive_energy_eV_per_atom": 3.98, "band_gap_eV": 0.0, "states_at_fermi_level_per_eV_per_atom": 0.23, "unenhanced_sommerfeld_coefficient_mJ_per_K2_per_mol_of_atoms": 0.54, "density_g_per_cm3": 5.2, "volume_Å3_per_atom": 21.02, "magnetic_order": "none", "dimensions_of_bonding": 3, "is_polar": true, "nearest_neighbours_Å": {"Si–Si": 2.56, "Ag–Si": 2.59, "Ba–Si": 3.38}, "neighbours": {"Ba": "12 Si (4 at 3.38, 4 at 3.45 and 4 at 3.48 Å) and 4 Ag at 3.47 Å [1 more Si at 3.85 Å]", "Ag": "5 Si (4 at 2.59 and 1 at 2.70 Å) and 4 Ba at 3.47 Å", "Si1": "4 Si at 2.56 Å, 1 Ag at 2.70 Å and 4 Ba at 3.45 Å [1 more Ba at 3.85 Å]", "Si2": "2 Si at 2.56 Å, 2 Ag at 2.59 Å and 4 Ba (2 at 3.38 and 2 at 3.48 Å) [4 more Si at 3.19 Å]"}, "lowest_mixture_of_other_formulas": [{"formula": "Ba2AgSi3", "space_group": "Fddd", "share_of_atoms": 0.6, "formation_energy_eV_per_atom": -0.518, "structure_is_from": "the Materials Project"}, {"formula": "Si", "share_of_atoms": 0.3}, {"formula": "Ag", "share_of_atoms": 0.1}], "energy_above_that_mixture_meV_per_atom": 111}, "structure": {"cell": {"a": 4.509, "c": 10.342}, "sites": [["Ba", "2a", 0, 0, 0], ["Ag", "2a", 0, 0, 0.3665], ["Si", "2a", 0, 0, 0.6273], ["Si", "4b", 0, 0.5, 0.2439]], "relaxed_in": "r²SCAN", "before_relaxation": {"source": "a calculated one from the Alexandria database", "space_group": "I4mm", "cell": {"a": 4.549, "c": 10.328}, "sites": [["Ba", "2a", 0, 0, 0], ["Ag", "2a", 0, 0, 0.3679], ["Si", "2a", 0, 0, 0.6307], ["Si", "4b", 0, 0.5, 0.2433]]}}, "notes_on_the_results": {"notes": ["No moments survive from a start with parallel spins. The first, coarse run had moments, which died in the relaxation."]}, "run_times": {"relaxation_and_ground_state": ["The learned potential PET-MAD, first guess at the structure, which DFT may not use (5 atoms): 11 s on 4 vCPUs (AMD EPYC).", "r²SCAN single point, 4 runs (5 atoms): from 8 s (288 k-points, light settings) to 14 s (864 k-points) on 4 vCPUs (Intel Xeon), summing to 44 s.", "r²SCAN relaxation, 3 runs (5 atoms): from 29 s (400 k-points, spin-polarised, 6 steps) to 33 s (864 k-points, 4 steps) on 4 vCPUs (Intel Xeon), summing to 93 s.", "r²SCAN single point with band energies (5 atoms, 400 k-points, bands at 199 k-points): 26 s on 4 vCPUs (Intel Xeon).", "Together these used 12 vCPU-minutes."]}}